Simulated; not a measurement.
{"formula": "CeRh3", "space_group": "Pm-3m", "property": "relaxed structure and ground state", "method": {"name": "AM05", "program": "VASP 6.6.1", "in_general": "The crystal is relaxed with density functional theory in VASP, a plane-wave PAW code, using AM05, a GGA functional, with spin. DFT starts from a learned potential's guess (PET-MAD or PET-OMat) where that lies near the starting structure, and from the starting structure too where the guess goes far. A few collinear magnetic orders are tried wherever a moment survives, and the relaxation keeps the starting symmetry unless such an order lowers it. All this is at 0 K, for perfectly ordered crystals, without zero-point energy, spin–orbit coupling, a Hubbard U or long-range dispersion forces. VASP gives the energies, forces and stresses, and our own optimiser moves the atoms and the cell, with the stress corrected for the finite cutoff."}, "notes": ["Ce's 4f electrons are in the valence. Functionals often place such levels poorly, and we haven't tested AM05 on them."], "values": {"volume_Å3_per_atom": 15.9, "density_g_per_cm3": 11.72, "formation_energy_eV_per_atom": -0.576, "band_gap_eV": 0.0, "magnetic_order": "none"}, "structure": {"cell": {"a": 3.991}, "sites": [["Ce", "1a", 0, 0, 0], ["Rh", "3c", 0, 0.5, 0.5]], "relaxed_in": "AM05", "starting_structure": "a measured one from the Crystallography Open Database", "before_relaxation": {"space_group": "Pm-3m", "cell": {"a": 4.023}, "sites": [["Ce", "1a", 0, 0, 0], ["Rh", "3c", 0, 0.5, 0.5]]}}, "measured": ["Measured at an unlisted temperature: a = 4.023 Å (Harris et al., Journal of the Less-Common Metals 29, 299, 1972; COD 1524497). The relaxed volume is 2.4% smaller."], "notes_on_the_results": {"notes": ["Relaxed CeRh₃: space group Pm-3m, 4 atoms in the primitive cell, 15.90 Å³ per atom, 11.72 g/cm³", "Neighbours: Ce has 12 Rh at 2.82 Å [cuboctahedron]. Rh has 4 Ce at 2.82 Å and 8 Rh at 2.82 Å [cuboctahedron]. The shortest Ce–Ce distance is 3.99 Å.", "Formation energy: −0.576 eV per atom, from fcc Ce (space group Fm-3m) and fcc Rh (space group Fm-3m).", "Magnetism: no moments. No lower state came from starting with parallel spins.", "Band gap (AM05): none, so it is a metal. The density of states at the Fermi level, averaged over about 0.1 eV, is 0.80 per eV per atom."]}, "run_times": {"this_calculation": ["VASP, AM05 single point, 3 runs (4 atoms, light settings): from 22 s (5×5×5 k-mesh, spin-polarised) to 54 s (500 k-points, spin-polarised) on 16 vCPUs, summing to 1.8 min.", "The learned potential PET-OMat, finite-difference Hessian to precondition DFT's relaxation, 2 runs (4 atoms): 9 to 10 s each on 4 vCPUs (AMD EPYC).", "VASP, AM05 relaxation, 2 runs (4 atoms, 3 steps): 77 s (500 k-points) and 1.9 min (13×13×13 k-mesh) on 16 vCPUs.", "VASP, AM05 single point with band energies (4 atoms, 686 k-points, bands at 100 k-points): 51 s on 16 vCPUs (AMD EPYC).", "Together these used 96 vCPU-minutes."]}}